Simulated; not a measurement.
{"formula": "SrLu2O4", "space_group": "Pnma", "property": "band gap under pressure", "method": {"name": "r²SCAN, from cells of slightly less and more volume with the shape and atoms relaxed, at 0 K", "program": "dft", "known_error": "In our tests of r²SCAN on nine mostly stiff crystals without moments, the gap's dE/d ln V was on average 1.0 eV from the measured one and its dE/dP 7 meV per GPa, though a soft crystal's error per GPa can be many times that."}, "notes": ["The remaining notes are on the crystal's structure and ground state.", "The gap in r²SCAN is typically 20 to 30% too narrow, by our tests."], "caution": "The crystal's structure or ground state is in some doubt; see the notes after the results.", "structure": {"cell": {"a": 9.965, "b": 3.331, "c": 11.73}, "sites": [["Sr", "4c", 0.2462, 0.25, 0.1508], ["Lu", "4c", 0.0739, 0.25, 0.3883], ["Lu", "4c", 0.0786, 0.25, 0.8912], ["O", "4c", 0.0757, 0.25, 0.5762], ["O", "4c", 0.2902, 0.25, 0.8306], ["O", "4c", 0.3776, 0.25, 0.521], ["O", "4c", 0.4816, 0.25, 0.2832]], "relaxed_in": "r²SCAN", "starting_structure": "a calculated one from the Open Quantum Materials Database"}, "values": {"gap_slope_with_pressure_meV_per_GPa": -12.9, "gap_slope_with_log_volume_eV": 1.72, "least_direct_gap_slope_with_log_volume_eV": 1.72, "hydrostatic_bulk_modulus_GPa": 134}, "ground_state": {"method": "r²SCAN", "program": "dft", "energy_above_hull_meV_per_atom": 0, "band_gap_eV": 4.07, "magnetic_order": "none"}, "notes_on_the_results": {"notes": ["With 2% less and more volume (steps of 0.02 in ln V), and the shape and atoms relaxed, the pressure changes by +2.77 and −2.58 GPa, which is a bulk modulus of 134 GPa. Each 1% of volume changes a by 0.44%, b by 0.25% and c by 0.30%.", "The r²SCAN gap changes by −36 meV when squeezed and by +33 meV when stretched, so dE/d ln V is 1.72 eV and dE/dP is −12.9 meV per GPa.", "The gap stays direct, so the least direct gap has nearly the same slope.", "The remaining notes are on the crystal's structure and ground state.", "Learned potentials relaxed some other structures of this formula and put them higher, and DFT didn't calculate them, so one may still be lower."]}, "run_times": {"this_property": ["r²SCAN relaxation in a fixed cell, 6 runs (28 atoms, 108 k-points): from 27 s (3 steps) to 76 s (4 steps) on 16 vCPUs, summing to 4.7 min.", "r²SCAN single point with band energies, 3 runs (28 atoms, 24 k-points, bands at 36 k-points): 17 to 28 s each on 16 vCPUs, summing to 65 s.", "Together these used 92 vCPU-minutes."]}}